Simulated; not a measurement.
{"formula": "Ca2SnO4", "space_group": "Imma", "property": "elastic stiffness", "method": {"name": "r²SCAN, from the stresses under strains of about 1% with the atoms relaxed, at 0 K", "program": "dft", "known_error": "In our tests of r²SCAN on semiconductors and insulators without moments, the bulk modulus was typically 6% from the measured one (167 crystals), and the shear modulus 4%, mostly too high (57)."}, "notes": ["The constants are the independent ones, in Voigt's notation, with x along a and y in the plane of a and b.", "The first three moduli are a polycrystal's, as Hill's means of Reuss's and Voigt's bounds, and they give the sound speeds and the Debye temperature. The hydrostatic bulk modulus is a single crystal's, in the limit of zero pressure. The minimum conductivity is Cahill's estimate of what vibrations alone would carry in the same solid fully disordered, at high temperature, and isn't the crystal's.", "An elastically stable crystal can still have unstable vibrations.", "The values leave out spin–orbit coupling.", "The remaining notes are on the crystal's structure and ground state.", "The gap in r²SCAN is typically 20 to 30% too narrow, by our tests."], "values": {"bulk_modulus_GPa": 115, "shear_modulus_GPa": 40.3, "young_modulus_GPa": 108, "poisson_ratio": 0.34, "elastically_stable": true, "elastic_constants_GPa": {"C11": 203, "C12": 59.6, "C13": 88.6, "C22": 159, "C23": 106, "C33": 167, "C44": 56.4, "C55": 57.3, "C66": 19.4}, "density_g_per_cm3": 4.26, "hydrostatic_bulk_modulus_GPa": 114, "bulk_modulus_bounds_GPa": [114, 115], "shear_modulus_bounds_GPa": [35.7, 44.9], "universal_anisotropy_index": 1.3, "bulk_over_shear_modulus": 2.84, "young_moduli_along_x_y_z_GPa": [156, 91.4, 82.7], "linear_compressibilities_along_x_y_z_per_TPa": [2.92, 3.87, 1.98], "longitudinal_sound_speed_km_per_s": 6.29, "transverse_sound_speed_km_per_s": 3.08, "mean_sound_speed_km_per_s": 3.46, "debye_temperature_K": 421, "minimum_lattice_thermal_conductivity_W_per_m_K": 1.2}, "measured": ["Measured on Ca2SnO4 (orthorhombic Pb2PtO4-type, Pbam): bulk modulus 125 GPa (300 K, high-pressure synchrotron powder XRD)."], "structure": {"cell": {"a": 6.474, "b": 6.645, "c": 9.523}, "sites": [["Ca", "4a", 0, 0, 0], ["Ca", "4e", 0, 0.25, 0.6114], ["Sn", "4c", 0.25, 0.25, 0.25], ["O", "8h", 0, 0.0373, 0.2486], ["O", "8i", 0.24, 0.25, 0.0364]], "relaxed_in": "r²SCAN", "starting_structure": "a guess, made by putting other elements into another crystal's structure, and relaxing or resizing it with learned potentials"}, "ground_state": {"method": "r²SCAN", "program": "dft", "energy_above_hull_meV_per_atom": 77, "magnetic_order": "none"}, "notes_on_the_results": {"notes": ["The remaining notes are on the crystal's structure and ground state.", "The crystal lies 77 meV per atom above another structure of this formula, a measured one (COD 1529022) in space group Pbam."]}, "run_times": {"this_property": ["r²SCAN relaxation in a fixed cell for the elastic constants, 7 runs (14 atoms, 5×5×5 k-mesh): from 7 s (2 steps) to 16 s (4 steps) on 16 vCPUs (AMD EPYC), summing to 90 s."]}}